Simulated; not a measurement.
{"formula": "YI3", "space_group": "R-3", "property": "Seebeck coefficient against doping and temperature", "of": {"carriers": "holes"}, "method": {"name": "Boltzmann equation at a constant relaxation time, on r²SCAN's bands with spin–orbit coupling and without rVV10", "program": "The DFT code and BoltzTraP2 26.3.1", "known_error": "In our only tests with gaps over 1 eV in r²SCAN, on three oxides and TiCoSb, whose gaps reach 2.2 eV, it fell short of all 14 measured coefficients, typically by a third."}, "notes": ["BoltzTraP2 interpolated the bands from 203 k-points that symmetry leaves distinct, and misses further points near the edges by about 1 meV.", "Each mass is that of one parabolic band with as many holes and the same conductivity or Seebeck coefficient.", "The values without an axis are for grains of all orientations side by side.", "While one sign of carrier conducts, the coefficient depends on how the relaxation time changes with energy, and not on its length. The second set of values has scattering in proportion to the density of states, which in doped crystals missed measurements by more, nearly always falling short, and sometimes had the wrong sign.", "Doping only moves the Fermi level in the static crystal's bands, which is crude at 10²¹ per cm³. Phonon drag and polarons are left out, and whether the crystal can be so doped or so heated isn't calculated.", "The remaining notes are on the crystal's structure and ground state.", "The gap of a halide in r²SCAN+rVV10 is typically 25 to 35% too narrow, by our tests.", "With spin–orbit coupling a gap in r²SCAN+rVV10 is usually too narrow, so it needn't be nearer the real one than the gap without."], "values": {"net_doping_per_cm3": [1e+18, 1e+19, 1e+20, 1e+21], "seebeck_coefficient_microvolt_per_K": {"300 K": [504, 311, 152, 52], "600 K": [629, 432, 245, 90], "900 K": [688, 490, 296, 117]}, "seebeck_coefficient_with_scattering_by_density_of_states_microvolt_per_K": {"300 K": [416, 224, 75, 17], "600 K": [534, 338, 158, 34], "900 K": [604, 406, 215, 55]}, "seebeck_coefficient_by_axis_microvolt_per_K": {"a": {"300 K": [531, 339, 177, 56], "600 K": [652, 455, 264, 94], "900 K": [702, 504, 307, 119]}, "c": {"300 K": [483, 288, 126, 45], "600 K": [601, 404, 220, 84], "900 K": [669, 471, 279, 113]}}, "conductivity_over_relaxation_time_1e18_per_ohm_m_s": {"300 K": [0.029, 0.28, 2.5, 19], "600 K": [0.023, 0.23, 2.2, 17], "900 K": [0.019, 0.19, 1.8, 14]}, "conductivity_over_relaxation_time_by_axis_1e18_per_ohm_m_s": {"a": {"300 K": [0.019, 0.19, 1.9, 19], "600 K": [0.019, 0.19, 1.9, 17], "900 K": [0.017, 0.17, 1.6, 14]}, "c": {"300 K": [0.048, 0.47, 3.6, 20], "600 K": [0.031, 0.31, 2.8, 18], "900 K": [0.023, 0.23, 2.1, 15]}}, "fermi_level_below_the_valence_band_top_eV": {"300 K": [-0.08, -0.02, 0.06, 0.22], "600 K": [-0.24, -0.12, 0.01, 0.2], "900 K": [-0.42, -0.24, -0.06, 0.17]}, "conductivity_mass_in_electron_masses": {"300 K": [0.99, 1.0, 1.1, 1.5], "600 K": [1.2, 1.2, 1.3, 1.6], "900 K": [1.5, 1.5, 1.6, 2.0]}, "seebeck_mass_in_electron_masses": {"300 K": [1.1, 1.1, 1.3, 1.8], "600 K": [1.4, 1.4, 1.5, 1.6], "900 K": [1.5, 1.5, 1.5, 1.5]}, "highest_power_factor_over_relaxation_time_1e10_W_per_m_K2_s": {"300 K": 6.7, "600 K": 17, "900 K": 23}, "doping_at_that_power_factor_per_cm3": {"300 K": 3e+20, "600 K": 4e+20, "900 K": 5e+20}, "seebeck_coefficient_at_that_power_factor_microvolt_per_K": {"300 K": 96, "600 K": 146, "900 K": 172}, "with_a_coefficient_of_at_least_100_microvolt_per_K": {"highest_power_factor_over_relaxation_time_1e10_W_per_m_K2_s": {"300 K": 6.7}, "doping_at_that_power_factor_per_cm3": {"300 K": 3e+20}, "seebeck_coefficient_at_that_power_factor_microvolt_per_K": {"300 K": 101}}, "gap_of_these_bands_eV": 2.8}, "structure": {"cell": {"a": 7.493, "c": 20.812}, "sites": [["Y", "6c", 0, 0, 0.1663], ["I", "18f", 0.0009, 0.3423, 0.4158]], "relaxed_in": "r²SCAN+rVV10", "starting_structure": "a measured one from the Crystallography Open Database"}, "ground_state": {"method": "r²SCAN+rVV10", "program": "dft", "energy_above_hull_meV_per_atom": 0, "magnetic_order": "none"}, "notes_on_the_results": {"notes": ["The bands have a gap of 2.80 eV, against a gap of 3.11 eV without spin–orbit coupling.", "Within 0.3 eV of their top, the valence bands have maxima at Γ (one valley) and at Γ (one valley, 0.08 eV lower).", "The highest power factor is sought among the dopings of 10¹⁷ to 10²¹ per cm³ that give the coefficient the carriers' own sign, and leave the Fermi level within 0.5 eV of the gap. At 300 K its coefficient is under 100 μV/K in size, so the carriers' own conduction of heat would leave a poor thermoelectric."]}, "run_times": {"this_property": ["r²SCAN single point, 2 runs (8 atoms): 7 s (3×3×3 k-mesh) and 9 s (5×5×5 k-mesh) on 4 vCPUs (AMD EPYC).", "r²SCAN single point with band energies, 4 runs (8 atoms, 3×3×3 k-mesh): from 7 s (bands at 15 k-points) to 16 s (bands at 51 k-points) on 4 vCPUs (AMD EPYC), summing to 47 s.", "r²SCAN+SOC single point with band energies, 3 runs (8 atoms, 3×3×3 k-mesh): from 11 s (bands at 23 k-points) to 41 s (bands at 179 k-points) on 16 vCPUs (AMD EPYC), summing to 64 s.", "BoltzTraP2, band interpolation and Boltzmann transport (8 atoms, 12 bands, 203 irreducible k-points): 5 s on 4 vCPUs (AMD EPYC).", "BoltzTraP2, band interpolation and search for valleys (8 atoms, 12 bands, 203 irreducible k-points): 2 s on 4 vCPUs (AMD EPYC).", "Together these used 22 vCPU-minutes."]}}